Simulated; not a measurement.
{"formula": "NbRuPd2", "space_group": "Pmma", "property": "relaxed structure and formation energy", "method": {"name": "r²SCAN", "program": "dft", "known_error": "On alloys and other crystals with few anions or none in our tests, it missed measured formation enthalpies by 0.05 eV per atom and volumes by 1.5% on average. Its competing phases and elements may have used any of our builds. Put on one zero, their energies agreed within 0.13 meV per atom in nine of ten, but about one magnetic run in fifty ended in another state."}, "notes": ["A learned potential took the relaxation's first steps, and DFT finished it. No distortion of lower symmetry was looked for, except any that an order of spins or orbitals brings, so the crystal may be unstable against one.", "The hull is built from a list of measured and predicted phases of these elements, in the same method. Most of those were relaxed by a learned potential and then loosely by DFT, which in a few left the potential's cell as it was.", "In our tests the cohesive energies of 22 transition metals missed by 0.4 eV per atom on average, and a compound carries its elements' errors in proportion.", "The states at the Fermi level are averaged over about 0.1 eV.", "A label such as Pd1 counts that element's sites, in the structure's order.", "The formation energy is relative to bcc Nb, hcp Ru and fcc Pd (ferromagnetic in r²SCAN, unlike the real metal; the moments lower that metal by about 10 meV per Pd atom).", "Our list of phases has no other structure of this formula, so none was compared."], "structure": {"cell": {"a": 3.907, "b": 3.774, "c": 8.217}, "sites": [["Nb", "2e", 0.25, 0, 0.1386], ["Ru", "2f", 0.25, 0.5, 0.8731], ["Pd", "2e", 0.25, 0, 0.6319], ["Pd", "2f", 0.25, 0.5, 0.3742]], "relaxed_in": "r²SCAN", "before_relaxation": {"source": "a calculated one from the Alexandria database", "space_group": "Pmma", "cell": {"a": 3.945, "b": 3.818, "c": 8.261}, "sites": [["Nb", "2e", 0.25, 0, 0.1377], ["Ru", "2f", 0.25, 0.5, 0.8731], ["Pd", "2e", 0.25, 0, 0.6315], ["Pd", "2f", 0.25, 0.5, 0.3736]]}}, "values": {"formation_energy_eV_per_atom": -0.284, "energy_above_hull_meV_per_atom": 76, "cohesive_energy_eV_per_atom": 5.52, "band_gap_eV": 0.0, "states_at_fermi_level_per_eV_per_atom": 0.61, "unenhanced_sommerfeld_coefficient_mJ_per_K2_per_mol_of_atoms": 1.44, "density_g_per_cm3": 11.15, "volume_Å3_per_atom": 15.14, "magnetic_order": "none", "dimensions_of_bonding": 3, "is_polar": false, "nearest_neighbours_Å": {"Nb–Pd": 2.7, "Nb–Ru": 2.72}, "neighbours": {"Nb": "4 Pd (2 at 2.70 and 2 at 2.72 Å), 6 Ru (4 at 2.72 and 2 at 2.88 Å) and 2 Nb at 3.00 Å [cuboctahedron]", "Ru": "6 Nb (4 at 2.72 and 2 at 2.88 Å), 4 Pd (2 at 2.74 and 2 at 2.82 Å) and 2 Ru at 2.86 Å [cuboctahedron]", "Pd1": "2 Nb at 2.72 Å, 8 Pd (4 at 2.72, 2 at 2.84 and 2 at 2.92 Å) and 2 Ru at 2.74 Å [cuboctahedron]", "Pd2": "2 Nb at 2.70 Å, 8 Pd (4 at 2.72 and 4 at 2.84 Å) and 2 Ru at 2.82 Å [cuboctahedron]"}, "lowest_mixture_of_other_formulas": [{"formula": "NbPd3", "space_group": "Pmmn", "share_of_atoms": 0.667, "formation_energy_eV_per_atom": -0.442, "structure_is_from": "the Materials Project"}, {"formula": "Nb3Ru5", "space_group": "Pbam", "share_of_atoms": 0.222, "formation_energy_eV_per_atom": -0.292, "structure_is_from": "our own calculations"}, {"formula": "Ru", "share_of_atoms": 0.111}], "energy_above_that_mixture_meV_per_atom": 76}, "notes_on_the_results": {"notes": ["No lower state came from starting with parallel or opposed spins."]}, "run_times": {"relaxation_and_ground_state": ["The learned potential PET-MAD, first guess at the structure, which DFT may not use (8 atoms): 11 s on 4 vCPUs (AMD EPYC).", "r²SCAN single point, 9 runs (8 atoms): from 17 s (252 k-points, light settings) to 52 s (252 k-points, spin-polarised, light settings) on 4 vCPUs (Intel Xeon), summing to 3.9 min.", "r²SCAN single point, 4 runs (16 atoms, spin-polarised, light settings): from 13 s (144 k-points) to 20 s (160 k-points) on 16 vCPUs, summing to 69 s.", "r²SCAN relaxation (8 atoms, 320 k-points, 6 steps): 16 s on 16 vCPUs (Intel Xeon).", "r²SCAN single point with band energies (8 atoms, 360 k-points, bands at 324 k-points): 10 s on 16 vCPUs (Intel Xeon).", "Together these used 42 vCPU-minutes."]}}